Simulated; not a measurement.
{"material": "Os(0001) on InTaO₄(010) (wolframite structure)", "family": "metal films on oxides and halides", "design": {"metal": "Os(0001)", "substrate": "InTaO4(010)"}, "interface": "Os(0001) on InTaO₄(010) (wolframite structure)", "metal_structure": "hcp", "model": "A clean film on a clean face, at 0 K. It is strained to a common cell with at least six of its atoms to a layer, and never to a smaller one or a multiple of that, even where the two lattices match, so it usually meets the face at many different sites. The work of adhesion is the work to part them, or twice the metal's surface energy if that is less. The contact angle follows from it by the Young–Dupré equation.", "method": "r²SCAN+rVV10 with PAW at 450 eV, in the DFT code. The learned potential PET-MAD searched for the face's reconstruction and the film's placing, and DFT relaxed the lowest that it found, with the ceramic's lower half held and the film's outer layers rigid. There is no dipole correction. Each material's crystal and surface energy, and an insulator's band edges, were calculated once beforehand, and aren't among this design's timed runs.", "check_against_measurements": {"summary": "The work of adhesion was compared with published wetting, mostly read at second hand (Harding 1970, Ogino 1973, Li 1992, Gladkikh 2015, and others). Nearly all is of liquid drops, whose works were divided by 0.78, the median ratio of the liquids' measured tensions to the calculated surface energies. On 46 pairs, changes were 0.73 J/m² off, against 0.84 for predicting none, but changes of substrate alone were no better than predicting none, and Fe, Co and Ni on silica came out about 1 J/m² too low. So the least change is supported only for a change of metal. A single contact angle, fitted to all pairs, does better, at 0.60. Pairs that reacted in the laboratory were left out, though some are allowed here, such as Ti on MgO. The angle was not scored, and the height and the barrier are unchecked. Three pairs that were found later, on Y₂O₃ and BaTiO₃, were missed by 0.4 to 0.6 J/m², and leave those figures nearly as they are. Only 16 of the listed crystals were compared, so the rest are unchecked, as are films of Sb, Bi and compounds.", "properties": {"work of adhesion": {"bar": "missed, with an error in a change of 0.73 J/m² where at most 0.45 was allowed, and 73% of signs right where 80% were needed", "least_change_taken_as_resolved": "0.8 J/m²"}}, "failed": {"a work of adhesion's change between two substrates": "an error in a change of 0.68 J/m², against a bar of 0.45 and 0.60 for predicting no change"}}, "warnings": ["There is no Hubbard U, and no spin unless the metal is a magnet, so electrons that pass to the oxide's cations are poorly described."], "work_of_adhesion_J_per_m2": 1.84, "work_to_part_J_per_m2": 1.84, "work_to_part_before_sides_relax_J_per_m2": 2.91, "work_to_part_by_PET_MAD_J_per_m2": 1.29, "given_back_as_sides_relax_J_per_m2": {"film": 0.08, "ceramic": 0.99}, "contact_angle_degrees": 120, "metal_surface_energy_J_per_m2": 3.64, "ceramic_surface_energy_mean_of_both_faces_J_per_m2": 1.17, "first_layer_above_highest_ceramic_atom_angstrom": 1.99, "first_layer_to_nearest_ceramic_atom": {"Os–O": {"least_angstrom": 2.05, "mean_angstrom": 2.59, "film_atoms": 15, "film_atoms_near_the_least": 8, "near_means_within_angstrom": 0.35}, "Os–In": {"least_angstrom": 2.58, "mean_angstrom": 3.24, "film_atoms": 15, "film_atoms_near_the_least": 4, "near_means_within_angstrom": 0.35}, "Os–Ta": {"least_angstrom": 3.54, "mean_angstrom": 3.96, "film_atoms": 15, "film_atoms_near_the_least": 8, "near_means_within_angstrom": 0.35}}, "in_the_top_angstrom_of_a_cell_of_the_bare_face": "2 O and 1 In", "area_angstrom2": 99.6, "film_principal_strains": [0.0485, -0.0192], "angle_as_laid_between_film_shortest_in_plane_bond_and_face_shortest_repeat_degrees": 14.8, "k_mesh": [3, 3, 1], "electron_barrier_with_HSE06_edges_eV": 1.73, "ceramic_HSE06_gap_on_its_mesh_eV": 5.46, "barrier_range_over_the_middle_atoms_eV": 0.27, "barrier_definition": "The bulk's HSE06 conduction edge, lined up on the electrostatic potential at the slab's middle atoms, less the slab's r²SCAN+rVV10 Fermi level. The range is the span of those atoms' line-ups. That span is between single sites of a thin, relaxed slab, and isn't the mean's error. In 173 test designs the innermost atoms alone moved the mean by at most about 0.25 eV.", "bulk_HSE06_and_r2SCAN_edges_seconds_on_16_CPUs": 35, "crystals": ["InTaO₄ is indexed in P2/c, with a = 4.831 Å, b = 5.777 Å, c = 5.155 Å, β = 91.3°, as DFT relaxed it. It started from the Crystallography Open Database's entry 4329321, which PET-MAD relaxed first."], "structure_relaxed_by_PET_MAD": {"cell_angstrom": [[-0.219, 9.66, 0.0], [-10.31, 0.0, 0.0], [0.0, 0.0, 29.821]], "elements": ["O", "O", "O", "O", "O", "O", "O", "O", "In", "In", "In", "In", "Ta", "Ta", "Ta", "Ta", "O", "O", "O", "O", "O", "O", "O", "O", "O", "O", "O", "O", "O", "O", "O", "O", "Ta", "Ta", "Ta", "Ta", "In", "In", "In", "In", "O", "O", "O", "O", "O", "O", "O", "O", "O", "O", "O", "O", "O", "O", "O", "O", "In", "In", "In", "In", "Ta", "Ta", "Ta", "Ta", "O", "O", "O", "O", "O", "O", "O", "O", "O", "O", "O", "O", "O", "O", "O", "O", "Ta", "Ta", "Ta", "Ta", "In", "In", "In", "In", "O", "O", "O", "O", "O", "O", "O", "O", "Os", "Os", "Os", "Os", "Os", "Os", "Os", "Os", "Os", "Os", "Os", "Os", "Os", "Os", "Os", "Os", "Os", "Os", "Os", "Os", "Os", "Os", "Os", "Os", "Os", "Os", "Os", "Os", "Os", "Os", "Os", "Os", "Os", "Os", "Os", "Os", "Os", "Os", "Os", "Os", "Os", "Os", "Os", "Os", "Os", "Os", "Os", "Os", "Os", "Os", "Os", "Os", "Os", "Os", "Os", "Os", "Os", "Os", "Os", "Os"], "positions_angstrom": [[-2.293, 1.256, 5.5], [-7.448, 1.256, 5.5], [-2.403, 6.086, 5.5], [-7.558, 6.086, 5.5], [-0.39, 3.577, 5.501], [-5.544, 3.577, 5.501], [-0.499, 8.406, 5.501], [-5.654, 8.406, 5.501], [-3.864, 0.001, 6.025], [-9.018, 0.001, 6.025], [-3.973, 4.831, 6.025], [-9.128, 4.831, 6.025], [-1.342, 2.416, 6.626], [-6.496, 2.416, 6.626], [-1.451, 7.246, 6.626], [-6.606, 7.246, 6.626], [-4.913, 1.354, 7.151], [-10.067, 1.354, 7.151], [-5.022, 6.184, 7.151], [-10.177, 6.184, 7.151], [-2.926, 3.478, 7.151], [-8.081, 3.478, 7.151], [-3.035, 8.308, 7.151], [-8.19, 8.308, 7.151], [-0.385, 3.458, 8.292], [-5.54, 3.458, 8.292], [-0.495, 8.288, 8.292], [-5.65, 8.288, 8.292], [-2.3, 1.372, 8.292], [-7.455, 1.372, 8.292], [-2.409, 6.202, 8.292], [-7.564, 6.202, 8.292], [-3.92, 2.414, 8.741], [-9.075, 2.414, 8.741], [-4.03, 7.244, 8.741], [-9.184, 7.244, 8.741], [-1.508, 9.659, 9.555], [-6.662, 9.659, 9.555], [-1.398, 4.83, 9.555], [-6.553, 4.83, 9.555], [-3.17, 3.668, 9.925], [-8.324, 3.668, 9.925], [-3.279, 8.497, 9.925], [-8.434, 8.497, 9.925], [-4.672, 1.162, 9.925], [-9.827, 1.162, 9.925], [-4.782, 5.992, 9.925], [-9.936, 5.992, 9.925], [-2.07, 1.17, 11.28], [-7.254, 1.181, 11.322], [-2.211, 5.959, 11.314], [-7.39, 6.024, 11.269], [-0.576, 3.666, 11.283], [-5.741, 3.649, 11.335], [-0.73, 8.487, 11.354], [-5.851, 8.523, 11.28], [-4.06, 9.651, 11.602], [-9.258, 9.679, 11.587], [-3.972, 4.794, 11.613], [-9.137, 4.854, 11.627], [-1.339, 2.429, 12.483], [-6.468, 2.38, 12.523], [-1.495, 7.218, 12.516], [-6.624, 7.268, 12.454], [-4.843, 1.317, 12.919], [-9.979, 1.383, 12.952], [-5.061, 6.123, 12.88], [-10.137, 6.225, 12.983], [-2.976, 3.42, 12.942], [-8.048, 3.564, 12.954], [-3.161, 8.234, 12.939], [-8.248, 8.382, 12.926], [-0.378, 3.568, 14.008], [-5.485, 3.371, 14.196], [-0.692, 8.21, 14.157], [-5.7, 8.301, 14.069], [-2.233, 1.257, 13.992], [-7.429, 1.396, 14.129], [-2.467, 6.08, 14.091], [-7.546, 6.322, 14.042], [-3.861, 2.276, 14.506], [-9.071, 2.495, 14.434], [-4.119, 7.152, 14.44], [-9.204, 7.41, 14.46], [-1.298, 0.006, 15.413], [-6.502, -0.034, 15.437], [-1.369, 4.84, 15.438], [-6.643, 4.834, 15.173], [-2.906, 3.21, 15.852], [-8.223, 3.647, 15.739], [-3.472, 8.097, 15.887], [-8.908, 8.834, 15.691], [-4.49, 1.017, 15.756], [-9.922, 1.67, 15.865], [-5.017, 5.994, 15.704], [-9.334, 6.264, 15.919], [-17.594, 10.98, 17.94], [-18.408, 13.516, 17.831], [-19.232, 16.102, 17.865], [-14.89, 10.415, 17.877], [-15.665, 12.944, 17.958], [-16.186, 15.554, 17.793], [-16.889, 8.41, 17.931], [-12.082, 9.726, 17.972], [-12.922, 12.333, 17.891], [-13.56, 14.915, 17.971], [-14.042, 7.85, 17.888], [-19.567, 9.021, 17.832], [-10.092, 11.613, 17.881], [-10.893, 14.198, 17.955], [-11.58, 16.789, 17.969], [-16.409, 9.944, 19.993], [-17.195, 12.536, 19.994], [-17.892, 15.097, 19.921], [-13.684, 9.318, 20.0], [-14.4, 11.877, 19.992], [-15.174, 14.469, 19.997], [-15.876, 17.023, 19.976], [-10.852, 8.663, 19.997], [-11.64, 11.255, 19.994], [-12.397, 13.803, 20.004], [-13.137, 16.406, 20.014], [-18.461, 7.993, 19.964], [-19.196, 10.572, 19.971], [-19.91, 13.149, 19.98], [-10.362, 15.731, 20.006], [-17.601, 11.014, 22.166], [-18.346, 13.59, 22.166], [-19.092, 16.166, 22.166], [-14.837, 10.37, 22.166], [-15.583, 12.946, 22.166], [-16.328, 15.522, 22.166], [-16.855, 8.438, 22.166], [-12.073, 9.726, 22.166], [-12.819, 12.302, 22.166], [-13.564, 14.878, 22.166], [-14.091, 7.794, 22.166], [-19.619, 9.082, 22.166], [-10.055, 11.658, 22.166], [-10.801, 14.234, 22.166], [-11.546, 16.81, 22.166], [-16.431, 9.941, 24.321], [-17.176, 12.517, 24.321], [-17.922, 15.093, 24.321], [-13.667, 9.297, 24.321], [-14.413, 11.873, 24.321], [-15.158, 14.449, 24.321], [-15.904, 17.025, 24.321], [-10.903, 8.653, 24.321], [-11.649, 11.229, 24.321], [-12.394, 13.805, 24.321], [-13.14, 16.381, 24.321], [-18.449, 8.009, 24.321], [-19.195, 10.585, 24.321], [-19.94, 13.161, 24.321], [-10.376, 15.737, 24.321]]}, "structure_relaxed_by_DFT": {"cell_angstrom": [[-0.219, 9.66, 0.0], [-10.31, 0.0, 0.0], [0.0, 0.0, 29.821]], "elements": ["O", "O", "O", "O", "O", "O", "O", "O", "In", "In", "In", "In", "Ta", "Ta", "Ta", "Ta", "O", "O", "O", "O", "O", "O", "O", "O", "O", "O", "O", "O", "O", "O", "O", "O", "Ta", "Ta", "Ta", "Ta", "In", "In", "In", "In", "O", "O", "O", "O", "O", "O", "O", "O", "O", "O", "O", "O", "O", "O", "O", "O", "In", "In", "In", "In", "Ta", "Ta", "Ta", "Ta", "O", "O", "O", "O", "O", "O", "O", "O", "O", "O", "O", "O", "O", "O", "O", "O", "Ta", "Ta", "Ta", "Ta", "In", "In", "In", "In", "O", "O", "O", "O", "O", "O", "O", "O", "Os", "Os", "Os", "Os", "Os", "Os", "Os", "Os", "Os", "Os", "Os", "Os", "Os", "Os", "Os", "Os", "Os", "Os", "Os", "Os", "Os", "Os", "Os", "Os", "Os", "Os", "Os", "Os", "Os", "Os", "Os", "Os", "Os", "Os", "Os", "Os", "Os", "Os", "Os", "Os", "Os", "Os", "Os", "Os", "Os", "Os", "Os", "Os", "Os", "Os", "Os", "Os", "Os", "Os", "Os", "Os", "Os", "Os", "Os", "Os"], "positions_angstrom": [[-2.293, 1.256, 5.5], [-7.448, 1.256, 5.5], [-2.403, 6.086, 5.5], [-7.558, 6.086, 5.5], [-0.39, 3.577, 5.501], [-5.544, 3.577, 5.501], [-0.499, 8.406, 5.501], [-5.654, 8.406, 5.501], [-3.864, 0.001, 6.025], [-9.018, 0.001, 6.025], [-3.973, 4.831, 6.025], [-9.128, 4.831, 6.025], [-1.342, 2.416, 6.626], [-6.496, 2.416, 6.626], [-1.451, 7.246, 6.626], [-6.606, 7.246, 6.626], [-4.913, 1.354, 7.151], [-10.067, 1.354, 7.151], [-5.022, 6.184, 7.151], [-10.177, 6.184, 7.151], [-2.926, 3.478, 7.151], [-8.081, 3.478, 7.151], [-3.035, 8.308, 7.151], [-8.19, 8.308, 7.151], [-0.385, 3.458, 8.292], [-5.54, 3.458, 8.292], [-0.495, 8.288, 8.292], [-5.65, 8.288, 8.292], [-2.3, 1.372, 8.292], [-7.455, 1.372, 8.292], [-2.409, 6.202, 8.292], [-7.564, 6.202, 8.292], [-3.92, 2.414, 8.741], [-9.075, 2.414, 8.741], [-4.03, 7.244, 8.741], [-9.184, 7.244, 8.741], [-1.508, 9.659, 9.555], [-6.662, 9.659, 9.555], [-1.398, 4.83, 9.555], [-6.553, 4.83, 9.555], [-3.17, 3.668, 9.925], [-8.324, 3.668, 9.925], [-3.279, 8.497, 9.925], [-8.434, 8.497, 9.925], [-4.672, 1.162, 9.925], [-9.827, 1.162, 9.925], [-4.782, 5.992, 9.925], [-9.936, 5.992, 9.925], [-2.078, 1.17, 11.256], [-7.252, 1.186, 11.296], [-2.214, 5.964, 11.287], [-7.397, 6.021, 11.252], [-0.571, 3.66, 11.251], [-5.736, 3.646, 11.3], [-0.718, 8.482, 11.314], [-5.848, 8.508, 11.256], [-4.066, 9.647, 11.624], [-9.255, 9.683, 11.603], [-3.97, 4.797, 11.633], [-9.141, 4.851, 11.656], [-1.336, 2.428, 12.47], [-6.464, 2.389, 12.51], [-1.486, 7.223, 12.499], [-6.625, 7.263, 12.453], [-4.848, 1.324, 12.908], [-9.994, 1.375, 12.935], [-5.074, 6.111, 12.876], [-10.146, 6.224, 12.978], [-2.96, 3.433, 12.932], [-8.035, 3.561, 12.944], [-3.142, 8.233, 12.921], [-8.232, 8.384, 12.908], [-0.365, 3.562, 13.971], [-5.484, 3.39, 14.152], [-0.675, 8.245, 14.108], [-5.678, 8.308, 14.03], [-2.245, 1.273, 13.977], [-7.429, 1.384, 14.098], [-2.455, 6.087, 14.068], [-7.548, 6.32, 14.039], [-3.866, 2.296, 14.498], [-9.066, 2.474, 14.434], [-4.108, 7.148, 14.43], [-9.2, 7.427, 14.455], [-1.314, 0.009, 15.405], [-6.487, -0.042, 15.417], [-1.337, 4.834, 15.407], [-6.644, 4.832, 15.186], [-2.917, 3.247, 15.844], [-8.254, 3.662, 15.712], [-3.507, 8.11, 15.863], [-8.91, 8.856, 15.662], [-4.488, 1.04, 15.741], [-9.939, 1.669, 15.844], [-4.995, 5.978, 15.687], [-9.348, 6.283, 15.905], [-17.596, 10.988, 17.918], [-18.411, 13.514, 17.822], [-19.222, 16.109, 17.861], [-14.875, 10.402, 17.878], [-15.654, 12.935, 17.928], [-16.196, 15.557, 17.791], [-16.866, 8.438, 17.91], [-12.093, 9.719, 17.972], [-12.891, 12.332, 17.887], [-13.572, 14.898, 17.941], [-14.065, 7.845, 17.878], [-19.551, 9.042, 17.832], [-10.096, 11.61, 17.882], [-10.882, 14.209, 17.94], [-11.564, 16.799, 17.939], [-16.419, 9.945, 19.955], [-17.18, 12.536, 19.948], [-17.908, 15.096, 19.891], [-13.683, 9.305, 19.968], [-14.405, 11.881, 19.957], [-15.171, 14.461, 19.953], [-15.894, 17.024, 19.951], [-10.86, 8.66, 19.962], [-11.645, 11.247, 19.96], [-12.392, 13.805, 19.959], [-13.138, 16.399, 19.957], [-18.442, 7.995, 19.935], [-19.194, 10.578, 19.949], [-19.916, 13.155, 19.951], [-10.359, 15.728, 19.971], [-17.607, 11.006, 22.079], [-18.352, 13.582, 22.079], [-19.098, 16.158, 22.079], [-14.843, 10.362, 22.079], [-15.589, 12.938, 22.079], [-16.334, 15.514, 22.079], [-16.861, 8.43, 22.079], [-12.079, 9.718, 22.079], [-12.825, 12.294, 22.079], [-13.57, 14.87, 22.079], [-14.097, 7.786, 22.079], [-19.625, 9.074, 22.079], [-10.061, 11.65, 22.079], [-10.807, 14.226, 22.079], [-11.552, 16.802, 22.079], [-16.437, 9.933, 24.235], [-17.183, 12.509, 24.235], [-17.928, 15.085, 24.235], [-13.673, 9.289, 24.235], [-14.419, 11.865, 24.235], [-15.164, 14.441, 24.235], [-15.91, 17.016, 24.235], [-10.909, 8.645, 24.235], [-11.655, 11.221, 24.235], [-12.401, 13.797, 24.235], [-13.146, 16.372, 24.235], [-18.455, 8.001, 24.235], [-19.201, 10.577, 24.235], [-19.946, 13.153, 24.235], [-10.382, 15.728, 24.235]]}, "notes_on_the_results": {"warnings": ["The ceramic's top, from which the height is taken, is at its highest O, and 0.21 Å above the bare face's. Of the atoms in its outer 1 Å, 4 of 8 O have risen by 0.14 to 0.21 Å and 3 of 4 In have risen by 0.23 to 0.25 Å. The rest have kept their heights within 0.1 Å."]}, "run_times": ["search of a film's placings with PET-MAD (156 atoms): 140 s on 16 vCPUs (AMD EPYC).", "r²SCAN+rVV10 relaxation of a slab, 5 runs (60 to 156 atoms): 91 to 1,109 s each on 16 vCPUs (AMD EPYC, Intel Xeon).", "r²SCAN+rVV10 levels of a slab (156 atoms): 190 s on 16 vCPUs (Intel Xeon)."]}